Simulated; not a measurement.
{"step": "AlH(CH3)2* + CoCl2* → AlH(CH3)2Cl* + CoCl*", "face": "CoAl(110)", "about": "Part of a network of reactions for the thermal atomic layer deposition of CoAl on itself. The slab was cut from the crystal at rev-vdW-DF2's lattice (a = 2.839 Å), and is 6.2 Å thick, with its lowest 50% of atoms held and Al and Co outermost. It's the face that NiAl and RhAl have lowest in rev-vdW-DF2, and its surface energy is 5% above that of CoAl's own lowest, (210), at the middle of the film's range of chemical potentials. In rev-vdW-DF2's tests of this slab with Cl, CO and an adatom, a finer k-mesh than the energies' moved an energy of adsorption by up to 0.02 eV (0.8%), a wider cell (where the site was the same) by 0.006 eV (0.3%), and more held layers by 0.04 eV (1.9%), where the percentages are of those energies' mean size. The clean slab has no moment in rev-vdW-DF2, but r²SCAN+rVV10 has a magnetic state that is 41 meV an atom lower, which isn't used.", "method": "Plane-wave PAW DFT in our DFT code. rev-vdW-DF2 made the structures and vibrations, from starts that learned potentials proposed, and r²SCAN+rVV10, optB88-vdW and RPBE are single points on those structures. optB88-vdW is close kin to rev-vdW-DF2, so their agreement shows little, and RPBE has no dispersion, so it binds large fragments too weakly. A star marks what is adsorbed. Each fragment is alone in its cell on a clean face, where a film that grows is crowded and rough. Energies are electronic, with no zero-point energy unless they say so. The slab is Al32Co32, with its lowest 32 atoms held, in a cell of 0.91 nm² by 25 Å, with a dipole correction. Its k-mesh is 2×2 shifted for structures and 3×3 shifted for energies, which are extrapolated from a Gaussian smearing of 0.2 eV. Each energy had a search for lower electronic states. rev-vdW-DF2's also tested for a magnet, and the other methods have spin only where it found one. Wavenumbers are with the slab held still, so by the reduced mass the stretch of a bond to one of its atoms is too low, by up to about half where that atom is much the lighter. Reactants and products are each at their lowest found, and apart, from runs that aren't among those timed here. For a metal complex that any cycle doses, a whole silane, H2, O2, O3 and N2O, that is only among the forms in which it lands from the gas. Atoms count as bonded within 1.22 times the sum of their covalent radii plus 0.1 Å, and hollows of different stacking aren't told apart.", "search": "The learned potential PET-MAD began 36 scans and 80 guesses with the bonds half made, and refined the lowest. Another learned potential climbed from 32 copies of the lowest tops. DFT tried 4 of the lowest paths, and a lower one may exist. Moves between sites and conformers are taken to be faster than the step. One calculator jumped between all these structures, which is the likely cause of any warning on its trajectory's energy.", "known_errors": ["Against 15 barriers of small molecules on Ru, Rh, Ir and NiAl, derived from measurements (three are those of functionals that match molecular beams, one of them RPBE), the mean absolute error was 0.41 eV (46% of the mean size) in rev-vdW-DF2, 0.50 (55%) in r²SCAN+rVV10, 0.35 (39%) in optB88-vdW and 0.16 (18%) in RPBE. On average rev-vdW-DF2 put the 7 from the gas 0.56 eV (77%) too low, the 5 splittings on the surface 0.29 eV (31%) too low and the 3 recombinations 0.28 eV (22%) too high. In rev-vdW-DF2, 29 differences between them of over 0.2 eV (0.87 on average) were 58% off, and 86% had the right sign. So rev-vdW-DF2 missed our pass mark (0.2 eV and 25%, with differences under 50% off and 85% right in sign). RPBE met it. Trends between faces are barely tested. No measured case had a halogen, a precursor or a large ligand, or was on Mo or a silicide.", "In all 26 whole reactions that were checked against tabulated enthalpies (of metal halides, carbonyls and RuO₄), all four methods put the way from the gaseous precursor to the film too far uphill, by a mean 1.6 to 1.9 eV a molecule (47% to 57% of the mean size). Their spread doesn't show this error, and how it's shared among the steps is unknown.", "A random 162 steps were searched again on PET-MAD alone, about three times as hard and from another seed. In rev-vdW-DF2 its top was over 0.1 eV lower (about 14% of a typical barrier) in 24, and that much higher in 11. Only 10 of the lower ones were converged saddles that lead to the products, and those were at most 0.5 eV lower.", "As a test of the program alone, VASP made r²SCAN+rVV10 single points on the same structures for 1099 steps of smaller fragments without spin. Its barriers differed from our DFT code's by a mean 0.004 eV (0.6% of their mean size), and by at most 0.03."], "outcome": "On the lowest proposed path DFT couldn't converge this step's saddle, so the barrier is only an estimate, which may be too high or too low. The top is no stationary point: DFT relaxed it with its reacting coordinates held where PET-MAD's path was highest, and with springs on any other bond within the adsorbate that was about to part. ", "reaction_energy_eV": {"rev-vdW-DF2": 0.01, "optB88-vdW": -0.07, "RPBE": -0.31, "signs": "differ"}, "in_rev-vdW-DF2": {"apart": {"AlH(CH3)2*": "Al to 2 Al and 2 Co; H to 1 Co", "CoCl2*": "Co to 2 Al and 2 Co; Cl to 1 Co (×2)", "AlH(CH3)2Cl*": "Al to 2 Al and 1 Co; Cl to 1 Co; H to 1 Co", "CoCl*": "Co to 2 Al and 2 Co"}, "at_the_top": {"bonds_to_the_slab_Å": {"Al1–Co(s)": [2.4, 2.55], "Al1–Al(s)": [2.79, 2.93], "C6–Co(s)": [2.12], "H10–Co(s)": [1.52], "Co11–Co(s)": [2.19, 2.34], "Co11–Al(s)": [2.53, 2.54], "Cl12–Co(s)": [2.42], "Cl13–Al(s)": [2.57]}, "own_bonds_Å": {"Al1–C2": 1.96, "Al1–C6": 2.34, "Al1–H10": 1.9, "Co11–Cl12": 2.26, "Al1–Cl13": 2.35}, "bader_charge_e": -1.0, "bader_charges_e": {"Al1": 2.1, "C2": -0.71, "C6": -0.48, "Co11": -0.17, "Cl12": -0.56, "Cl13": -0.83}, "work_function_eV": {"clean": 5.0, "with_it": 4.94}, "d_band_centre_of_the_bonded_atoms_when_clean_eV": -0.72, "moment_of_the_cell_μB": 3.46, "largest_move_of_a_slab_atom_Å": 0.27, "wavenumbers_cm-1": "50 59 69 78 93 103 105 120 135 149 158 174 185 193 235 237 255 278 299 366 597 630 663 670 709 795 1179 1204 1382 1399 1403 1415 1812 2840 2865 2927 2956 2999 3025", "structure_Å": "Al1 0.00 0.00 1.96; C2 1.04 -0.15 3.61; H3 1.97 -0.73 3.51; H4 1.32 0.87 3.91; H5 0.45 -0.58 4.44; C6 -1.24 -1.98 2.08; H7 -2.03 -2.76 2.04; H8 -0.38 -2.47 2.58; H9 -1.68 -1.26 2.79; H10 0.91 1.51 1.27; Co11 -4.94 -0.10 1.50; Cl12 -5.76 -2.06 2.28; Cl13 -1.77 1.42 2.58; Al(s) -1.80 0.96 0.05; Al(s) 1.48 -1.42 -0.12; Co(s) 0.73 0.94 -0.12; Co(s) -0.95 -1.41 0.06; Al(s) -6.67 0.93 -0.03; Al(s) -3.40 -1.36 -0.08; Co(s) -4.19 1.02 -0.23; Co(s) -5.94 -1.52 -0.07"}}, "notes": ["Past the top further bonds part, to give AlH(CH3)Cl* + CoCl* + CH3*, so the path doesn't end at the equation's products, and any backward rate follows only from detailed balance."], "doubts": ["Some of these results are doubtful; see the notes after them."], "notes_on_the_results": {"doubts": ["CoCl2* has a moment, but r²SCAN+rVV10 would make the whole slab a magnet. So that method ran without spin, and its energy includes rev-vdW-DF2's change with spin, of -0.02 eV.", "CoCl* has a moment, but r²SCAN+rVV10 would make the whole slab a magnet. So that method ran without spin, and its energy includes rev-vdW-DF2's change with spin, of -0.49 eV.", "CoCl* had the program's warning on its electronic state: lower energy magnetic state.", "The top has a moment, but r²SCAN+rVV10 would make the whole slab a magnet. So that method ran without spin, and its energy includes rev-vdW-DF2's change with spin, of -0.52 eV.", "The top had the program's warning on its electronic state: unconfirmed state."]}, "run_times": ["a search for a fragment's poses with the learned potential PET-MAD (74 atoms): 850 s on 16 vCPUs (AMD EPYC).", "a search for a step's saddles with the learned potential PET-MAD (77 atoms): 2,924 s on 16 vCPUs (AMD EPYC).", "rev-vdW-DF2 search for a saddle and its ends in our DFT code, with the learned potential PET-MAD choosing the steps (77 atoms): 9,001 s on 16 vCPUs (AMD EPYC).", "rev-vdW-DF2 relaxation of a slab in our DFT code (64 atoms): 17 s on 16 vCPUs (AMD EPYC).", "rev-vdW-DF2 single point on a slab in our DFT code, with a search for lower electronic states, 4 runs (64 to 77 atoms): 11 to 437 s each on 16 vCPUs (AMD EPYC).", "r²SCAN+rVV10 single point on a slab in our DFT code, with a search for lower electronic states, 2 runs (64 to 77 atoms): 66 to 87 s each on 16 vCPUs (AMD EPYC).", "optB88-vdW single point on a slab in our DFT code, with a search for lower electronic states, 2 runs (64 to 77 atoms): 23 to 1,298 s each on 16 vCPUs (AMD EPYC).", "RPBE single point on a slab in our DFT code, with a search for lower electronic states, 2 runs (64 to 77 atoms): 18 to 788 s each on 16 vCPUs (AMD EPYC).", "searches for saddles and their ends with a learned potential, and not DFT (77 atoms): 17 s on one shared H100.", "rev-vdW-DF2 force constants of an adsorbate by finite differences in our DFT code, 3 runs (77 atoms): 377 to 630 s each on 16 vCPUs (AMD EPYC, Intel Xeon)."]}